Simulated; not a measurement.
{"formula": "Y3RuGa3Si2", "space_group": "P-62m", "property": "Bader charges", "method": {"name": "r²SCAN, with Bader's analysis of the density", "program": "our DFT code", "known_error": "In our tests on over 100 crystals, our DFT code's and VASP's mean charges of an element differed by 0.01 e in the median, and by about 0.3 e at most, in perchlorates, where our DFT code's match a calculation with all the electrons."}, "notes": ["A Bader charge is not an oxidation state: in a salt it's usually smaller, and in an alloy it also counts how the atoms share the space.", "Our own script averages the atoms' charges, and gives any maximum of the density on a bond between two like atoms of a non-metal or metalloid to those atoms.", "Electrons between the atoms, as in an electride, count as an atom's unless the density has a maximum there."], "structure": {"cell": {"a": 6.882, "c": 4.226}, "sites": [["Y", "3f", 0.4164, 0, 0], ["Ru", "1a", 0, 0, 0], ["Ga", "3g", 0.7678, 0, 0.5], ["Si", "2d", "1/3", "2/3", 0.5]], "relaxed_in": "r²SCAN", "starting_structure": "a calculated one from the Alexandria database"}, "values": {"mean_charges_e": {"Y": 1.61, "Ru": -1.28, "Ga": -0.14, "Si": -1.56}, "mean_basin_volumes_Å3": {"Y": 15.4, "Ru": 22.4, "Ga": 17.8, "Si": 25.6}}, "ground_state": {"method": "r²SCAN", "program": "our DFT code", "energy_above_hull_meV_per_atom": 102, "magnetic_order": "none"}, "run_times": {"this_property": ["Our DFT code, r²SCAN single point with Bader charges (9 atoms, 588 k-points): 37 s on 4 vCPUs (Intel Xeon)."]}}